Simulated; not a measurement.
{"formula": "Y2ZnO4", "space_group": "Fd-3m", "property": "orbital make-up of the electronic states", "method": {"name": "r²SCAN, with Löwdin's projections of the states", "program": "our DFT code", "known_error": "In our tests on 61 crystals, our DFT code and VASP agreed within 0.05 eV on a centre and 1 point on a share nine times in ten, but another choice of orbitals often changes a share by 10 to 60% of itself, and typically moves a centre by 0.1 eV, or by 0.3 for an early metal's d and 0.7 for a metal's p."}, "notes": ["Our DFT code projects the states on free atoms' orbitals, made orthogonal by Löwdin's method, and our own script averages over energy, so counts and shares are approximate.", "A shell's centre is the mean energy of the middle 80% of its filled states, over all its element's atoms, and its marks are the means around their 10% and 90% points. Its count includes its share of the bonds, so a formally empty shell has one too.", "What a shell has below the lowest energy that is counted, as in the 2s bands of N, O and F, is left out, so its count can be short.", "In our tests against measurement (in arXiv:1505.05245 and arXiv:2007.11150), r²SCAN put the d states of Zn and Cd 1.6 to 3.2 eV too high.", "Energies are from the valence-band top, and states are counted down to −12 eV, or −17 for Zn 3d. A shell may have gaps between its marks, so its centre is a mean and needn't be a level. Weight in a distant band can pull a mark far out, and the centre too.", "The shares of the highest filled and the lowest empty state are means over any states that are degenerate with them. Those within 0.3 eV can differ, since a flatter band nearby can outweigh that state.", "The d shell of Y is wide enough to take in part of the neighbours' states, so its weight in the filled states can be too high.", "The remaining notes are on the crystal's structure and ground state.", "The gap in r²SCAN is typically 20 to 30% too narrow, by our tests."], "caution": "Some of these results are doubtful; see the notes after them.", "structure": {"origin_choice": 2, "cell": {"a": 9.265}, "sites": [["Y", "16c", 0, 0, 0], ["Zn", "8b", 0.375, 0.375, 0.375], ["O", "32e", 0.2448, 0.2448, 0.2448]], "relaxed_in": "r²SCAN", "starting_structure": "a calculated one from the Open Quantum Materials Database"}, "values": {"filled_shells": {"Y 4d": {"electrons_per_atom": 1.2, "centre_eV": -1.86, "lower_mark_eV": -3.6, "upper_mark_eV": -0.8}, "Zn 3d": {"electrons_per_atom": 10.0, "centre_eV": -4.16, "lower_mark_eV": -4.4, "upper_mark_eV": -2.5}, "O 2p": {"electrons_per_atom": 5.0, "centre_eV": -1.35, "lower_mark_eV": -3.3, "upper_mark_eV": -0.3}}, "shares_within_0.3_eV_of_the_valence_band_top_percent": {"O 2p": 92, "Zn 3d": 3, "Y 4d": 2, "the rest": 3}, "shares_within_0.3_eV_of_the_conduction_band_bottom_percent": {"Y 4d": 32, "O 2p": 5, "the rest": 64}, "shares_of_the_highest_filled_state_percent": {"O 2p": 94, "Zn 3d": 4, "the rest": 2}, "shares_of_the_lowest_empty_state_percent": {"Y 4d": 31, "O 2p": 1, "the rest": 68}}, "ground_state": {"method": "r²SCAN", "program": "our DFT code", "energy_above_hull_meV_per_atom": 196, "magnetic_order": "none"}, "notes_on_the_results": {"notes": ["The rest of the states lies in shells that aren't named, such as most elements' outer s, or in no orbital, as between the atoms. At the conduction-band bottom it is so large that the named shells are a poor description. Most metals' empty p shells aren't projected on, so their neighbours' counts and shares take in part of that weight.", "The remaining notes are on the crystal's structure and ground state.", "Another structure of this formula, one built by analogy with a form of Y₂HgO₄, in space group C2/m, lies 133 meV per atom below the crystal."]}, "run_times": {"this_property": ["Our DFT code, r²SCAN single point with density of states (14 atoms, 5×5×5 k-mesh, 11×11×11 k-mesh for the density of states): 8 s on 16 vCPUs (AMD EPYC)."]}}